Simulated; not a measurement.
{"material": "amorphous SiO₂/largely crystalline HfO₂ with an oxide layer of 75% Nd and 25% In", "family": "dipole layers between amorphous silica and largely crystalline hafnia", "design": {"dopant": "In", "codopant": "Nd", "share": 75}, "added_cations_1e14_per_cm2": {"In": 1.81, "Nd": 5.44}, "method": "Learned potentials made this structure. NEP89 quenched the two films, and PET-MAD relaxed them, and then, with every mass set to 25 u, melted the middle of the stack at 5000 K, held it at 3200 K for 4.5 ps, cooled it to 1400 K in 9 ps and then to 100 K, and relaxed it. r²SCAN in our DFT code at 500 eV (PAW, Γ point, dipole correction) then relaxed it for up to 12 steps, towards 0.12 eV/Å. Atoms tagged 0 stayed where the potentials put them, and those tagged 2 moved as one body. The undoped stacks' and crystalline oxides' values were calculated beforehand in our DFT code, with the same PAW files. A threshold shift is the vacuum step of a blank, which is the same stack with a layer of HfO₂, less this stack's. The learned potential is poor for open 4f shells, so it melted La in place of Nd, and only the DFT relaxation tells the two apart. There Nd is trivalent, with its 4f electrons held in the core, so their levels are left out of the gap.", "check_against_measurements": "This method missed its check: for six elements, differences between mean shifts were 0.32 V off, where 0.25 was allowed and predicting no change gives 0.44. That supports a large change's direction, and not its size. The other quantities are unchecked. No measured shift was compared for In. No measured shift was compared for Nd.", "limits": "There is no silicon channel, gate metal or fixed charge, and the layer was put at the interface by hand. The potentials have no explicit long-range electrostatics. PET-MAD's energies favour large dipoles more than r²SCAN's do, so it probably exaggerates differences between layers. The slab's free faces can set its gap. The melt's height is fixed by an assumed volume for each oxide, which the added thickness mostly repeats.", "note": "This is one small glass. Its step scatters from glass to glass by 0.6 to 1.2 V, depending on the layer, so only the mean of many is a prediction. A state's shares are as our DFT code divides it among the atoms, and another division would give other shares.", "caution": "Some of these results are doubtful; see the notes after them.", "zero_of_the_shifts": "The blank only adds HfO₂ to HfO₂, which should shift nothing, yet its vacuum step lies 0.26 ± 0.05 V from that of the stack with no layer, for an unknown cause. So the zero of these shifts is unsure by about that much, and those from the blank were mostly more negative than the measured ones.", "threshold_shift_of_all_cells_V": {"mean": -0.506, "standard_error": 0.07, "cells": 128, "mean_from_the_stack_with_no_layer": -0.242}, "r2SCAN": {"vacuum_step_hafnia_less_silica_eV": -1.081, "slab_gap_eV": 3.794, "highest_filled_state_shares": {"O": 0.96, "Si": 0.0, "Hf": 0.04, "Nd": 0.0, "In": 0.0}, "lowest_empty_state_shares": {"O": 0.58, "Si": 0.05, "Hf": 0.11, "Nd": 0.07, "In": 0.19}, "threshold_shift_V": -0.195, "largest_force_left_eV_per_angstrom": 0.115, "dopants": {"In": {"effective_coordination_number": 4.68, "oxygen_bond_angstrom": 2.12, "share_of_its_oxygens_on_Si": 0.6, "share_of_its_oxygens_on_Hf": 0.5}, "Nd": {"effective_coordination_number": 5.5, "oxygen_bond_angstrom": 2.417, "share_of_its_oxygens_on_Si": 0.36, "share_of_its_oxygens_on_Hf": 0.71}}, "Si_O_Si_bridges": 41, "oxygens_on_one_Si": 14, "O_O_bonds": 0}, "structure_from_the_learned_potentials": {"cell_angstrom": [10.5, 10.5, 30.0], "elements": "O O O O O O Si O Si Si Si O O O O O Si Si Si O O O O O O Si Si Si O O O Si O O O O Si O O O O Si O O O O Si Si O O Si Si O O Si O O O O O Si Si Si Si O O O Si O O O Si O O Hf O O Hf Hf Hf O O O Hf O O O O Hf O O O Hf O O Hf O O O O Hf O Hf O O Hf O O O O O O Hf Hf Hf O Hf Hf O O O Hf Hf O Hf O O O Hf O Hf O O O O O O O O Hf Hf O O Hf O Nd O O O Nd Nd O In Nd Nd O In O O O Nd O O O", "tags": "01000110010010111010110110011101111010000110111101110000110000011010101022221112112112212212212122211122122221112211111112221112121121212122221111111111111111111111", "positions_angstrom": [[2.609, 7.785, 8.465], [9.237, 6.425, 11.757], [5.663, 5.964, 8.682], [4.306, 8.141, 6.517], [8.296, 1.01, 6.354], [6.641, 6.336, 12.016], [7.804, 10.352, 11.471], [8.242, 5.737, 7.677], [5.286, 4.387, 8.616], [0.293, 5.907, 11.317], [10.488, 8.053, 6.631], [6.395, 3.799, 7.607], [6.763, 3.649, 12.579], [2.153, 3.563, 5.897], [5.153, 3.748, 10.084], [1.1, 9.713, 9.848], [6.343, 5.148, 13.087], [8.825, 5.439, 6.191], [1.25, 8.149, 9.323], [3.838, 4.085, 7.954], [4.221, 1.334, 9.747], [2.924, 3.556, 14.517], [0.274, 1.742, 6.187], [7.744, 1.049, 12.567], [5.672, 7.896, 16.482], [6.728, 1.001, 6.684], [0.624, 3.317, 6.431], [5.782, 9.074, 15.321], [7.801, 7.158, 9.838], [9.254, 0.008, 10.777], [6.477, 1.127, 8.312], [5.487, 0.423, 9.365], [9.635, 7.653, 14.315], [6.437, 0.018, 10.615], [4.779, 4.74, 16.029], [6.797, 8.0, 7.701], [0.97, 3.408, 9.579], [1.538, 8.068, 6.113], [9.853, 0.628, 8.381], [2.889, 5.972, 6.442], [6.051, 10.086, 6.26], [3.774, 4.912, 14.749], [0.498, 1.941, 10.159], [4.785, 4.361, 5.537], [3.944, 2.443, 12.075], [2.52, 3.42, 10.027], [3.918, 2.743, 10.529], [10.481, 0.434, 9.827], [9.567, 6.902, 5.893], [0.201, 4.648, 10.305], [8.777, 8.51, 15.364], [7.844, 7.238, 11.424], [9.976, 4.324, 5.861], [4.895, 9.647, 8.582], [7.15, 6.618, 8.494], [6.222, 2.207, 5.7], [6.786, 2.116, 14.663], [1.077, 7.176, 10.63], [7.487, 4.775, 5.428], [0.604, 3.731, 7.985], [3.409, 4.463, 6.42], [5.507, 8.925, 7.263], [6.265, 3.812, 5.986], [7.685, 2.503, 13.348], [2.694, 6.096, 15.164], [0.049, 7.833, 8.283], [1.904, 0.611, 13.967], [2.859, 7.511, 6.882], [7.797, 8.772, 11.944], [9.984, 9.557, 6.282], [9.147, 3.16, 13.579], [9.77, 0.587, 6.774], [8.877, 3.574, 22.558], [1.884, 8.825, 22.565], [7.128, 10.239, 23.043], [3.628, 1.179, 24.572], [10.472, 4.992, 20.97], [8.942, 0.262, 19.903], [3.79, 0.026, 17.382], [5.379, 2.326, 24.146], [10.245, 4.988, 15.653], [5.835, 10.362, 16.392], [3.633, 8.87, 24.523], [10.184, 2.983, 18.107], [5.727, 2.39, 19.888], [1.881, 6.103, 22.755], [7.13, 6.43, 24.567], [5.655, 5.087, 18.777], [7.129, 4.988, 23.042], [1.88, 3.575, 22.561], [1.128, 7.029, 20.087], [5.382, 3.572, 22.559], [3.629, 10.238, 23.047], [0.24, 0.916, 18.524], [8.879, 8.823, 22.561], [7.256, 3.634, 19.466], [0.131, 6.429, 24.57], [5.378, 0.851, 22.758], [7.13, 1.18, 24.568], [8.884, 4.655, 18.484], [6.857, 8.845, 17.985], [0.768, 7.482, 17.048], [8.878, 2.326, 24.143], [3.631, 3.621, 24.517], [6.864, 7.476, 19.406], [1.882, 7.574, 24.148], [1.88, 0.853, 22.757], [0.129, 1.181, 24.57], [3.631, 6.428, 24.568], [3.489, 1.323, 18.924], [0.79, 5.476, 12.775], [3.724, 5.034, 20.897], [0.13, 10.24, 23.046], [3.63, 4.988, 23.042], [2.366, 8.452, 20.526], [2.158, 9.807, 16.455], [5.262, 0.578, 20.35], [5.405, 6.229, 20.367], [7.167, 5.168, 20.889], [4.043, 7.647, 20.184], [9.504, 8.917, 19.096], [5.38, 7.575, 24.143], [1.88, 2.326, 24.145], [0.129, 8.871, 24.521], [1.358, 5.655, 16.592], [3.403, 10.42, 20.994], [1.29, 3.469, 16.964], [8.879, 0.85, 22.755], [1.723, 1.07, 19.987], [5.378, 8.823, 22.559], [0.383, 9.32, 17.61], [7.141, 10.429, 20.834], [5.38, 6.1, 22.753], [9.405, 2.212, 16.478], [7.127, 8.872, 24.518], [2.027, 9.636, 18.954], [7.13, 3.623, 24.52], [7.86, 0.111, 18.1], [0.127, 3.622, 24.517], [0.129, 4.99, 23.043], [8.88, 7.575, 24.146], [8.88, 6.102, 22.756], [8.752, 2.258, 19.607], [1.815, 5.012, 20.247], [1.376, 3.027, 19.668], [4.007, 3.477, 17.905], [7.359, 5.484, 14.339], [4.78, 5.267, 13.498], [0.234, 0.007, 20.944], [6.956, 5.501, 16.665], [4.233, 1.494, 14.009], [8.266, 7.782, 16.758], [7.425, 1.495, 16.538], [1.746, 9.034, 14.395], [0.672, 2.602, 14.787], [6.727, 3.193, 17.512], [9.478, 5.563, 13.864], [3.916, 1.674, 16.39], [2.37, 5.319, 18.353], [5.198, 9.819, 18.794], [9.162, 6.718, 20.212], [9.852, 9.688, 15.834], [7.324, 9.053, 14.726], [4.496, 9.351, 14.402]]}, "structure_after_r2SCAN": {"cell_angstrom": [10.5, 10.5, 30.0], "elements": "O O O O O O Si O Si Si Si O O O O O Si Si Si O O O O O O Si Si Si O O O Si O O O O Si O O O O Si O O O O Si Si O O Si Si O O Si O O O O O Si Si Si Si O O O Si O O O Si O O Hf O O Hf Hf Hf O O O Hf O O O O Hf O O O Hf O O Hf O O O O Hf O Hf O O Hf O O O O O O Hf Hf Hf O Hf Hf O O O Hf Hf O Hf O O O Hf O Hf O O O O O O O O Hf Hf O O Hf O Nd O O O Nd Nd O In Nd Nd O In O O O Nd O O O", "tags": "01000110010010111010110110011101111010000110111101110000110000011010101022221112112112212212212122211122122221112211111112221112121121212122221111111111111111111111", "positions_angstrom": [[2.609, 7.785, 8.465], [9.388, 6.455, 11.796], [5.663, 5.964, 8.682], [4.306, 8.141, 6.517], [8.296, 1.01, 6.354], [6.871, 6.25, 12.249], [7.873, 10.299, 11.5], [8.242, 5.737, 7.677], [5.286, 4.387, 8.616], [0.412, 5.927, 11.318], [10.488, 8.053, 6.631], [6.395, 3.799, 7.607], [7.075, 3.584, 12.839], [2.153, 3.563, 5.897], [5.183, 3.733, 10.084], [1.132, 9.739, 9.787], [6.696, 5.081, 13.362], [8.825, 5.439, 6.191], [1.261, 8.167, 9.308], [3.838, 4.085, 7.954], [4.294, 1.291, 9.861], [3.258, 3.511, 14.841], [0.274, 1.742, 6.187], [7.786, 0.96, 12.628], [6.134, 7.796, 16.688], [6.728, 1.001, 6.684], [0.624, 3.317, 6.431], [6.25, 9.033, 15.578], [7.761, 7.059, 9.903], [9.321, -0.011, 10.81], [6.477, 1.127, 8.312], [5.536, 0.394, 9.392], [10.114, 7.649, 14.52], [6.535, -0.054, 10.593], [5.133, 4.654, 16.347], [6.797, 8.0, 7.701], [1.028, 3.401, 9.582], [1.538, 8.068, 6.113], [9.853, 0.628, 8.381], [2.889, 5.972, 6.442], [6.051, 10.086, 6.26], [4.14, 4.852, 15.063], [0.508, 1.947, 10.149], [4.785, 4.361, 5.537], [4.063, 2.45, 12.182], [2.574, 3.346, 10.068], [3.99, 2.716, 10.625], [10.502, 0.444, 9.816], [9.567, 6.902, 5.893], [0.301, 4.662, 10.316], [9.215, 8.427, 15.611], [7.947, 7.176, 11.483], [9.976, 4.324, 5.861], [4.895, 9.647, 8.582], [7.15, 6.618, 8.494], [6.222, 2.207, 5.7], [7.031, 1.928, 14.861], [1.146, 7.202, 10.61], [7.487, 4.775, 5.428], [0.604, 3.731, 7.985], [3.409, 4.463, 6.42], [5.507, 8.925, 7.263], [6.265, 3.812, 5.986], [7.921, 2.334, 13.544], [3.093, 6.065, 15.462], [0.049, 7.833, 8.283], [2.212, 0.61, 14.314], [2.859, 7.511, 6.882], [7.877, 8.721, 11.975], [9.984, 9.557, 6.282], [9.428, 2.841, 13.814], [9.77, 0.587, 6.774], [9.317, 3.363, 22.825], [2.324, 8.614, 22.832], [7.568, 10.028, 23.31], [4.068, 0.968, 24.839], [10.926, 4.777, 21.235], [9.354, 0.101, 20.206], [4.276, -0.129, 17.551], [5.819, 2.115, 24.413], [10.803, 4.859, 15.629], [6.373, 10.233, 16.729], [4.073, 8.66, 24.79], [10.587, 2.774, 18.44], [6.114, 2.199, 20.064], [2.32, 5.892, 23.022], [7.57, 6.219, 24.835], [6.037, 4.92, 19.044], [7.569, 4.778, 23.309], [2.32, 3.365, 22.828], [1.533, 6.827, 20.333], [5.822, 3.361, 22.826], [4.069, 10.027, 23.314], [0.621, 0.722, 18.819], [9.319, 8.612, 22.829], [7.649, 3.482, 19.686], [0.571, 6.219, 24.837], [5.818, 0.641, 23.025], [7.57, 0.97, 24.835], [9.295, 4.524, 18.777], [7.358, 8.726, 18.259], [1.082, 7.232, 17.4], [9.318, 2.116, 24.41], [4.071, 3.41, 24.784], [7.289, 7.246, 19.596], [2.322, 7.364, 24.415], [2.32, 0.642, 23.024], [0.569, 0.97, 24.837], [4.071, 6.217, 24.835], [3.878, 1.109, 19.115], [0.992, 5.521, 12.75], [4.158, 4.846, 21.164], [0.569, 10.029, 23.313], [4.07, 4.778, 23.309], [2.771, 8.238, 20.811], [2.578, 9.585, 16.799], [5.683, 0.382, 20.584], [5.832, 6.066, 20.633], [7.595, 4.986, 21.147], [4.461, 7.468, 20.463], [9.809, 8.706, 19.381], [5.82, 7.364, 24.411], [2.32, 2.115, 24.413], [0.569, 8.66, 24.788], [1.769, 5.475, 16.848], [3.837, 10.233, 21.248], [1.572, 3.358, 17.236], [9.319, 0.639, 23.022], [2.158, 0.86, 20.252], [5.818, 8.613, 22.826], [0.787, 9.089, 17.965], [7.547, 10.236, 21.102], [5.82, 5.89, 23.02], [9.77, 2.076, 16.775], [7.567, 8.661, 24.785], [2.375, 9.415, 19.276], [7.57, 3.412, 24.787], [8.309, 0.007, 18.385], [0.566, 3.412, 24.784], [0.569, 4.78, 23.31], [9.32, 7.364, 24.414], [9.32, 5.891, 23.023], [9.126, 2.102, 19.914], [2.262, 4.819, 20.484], [1.806, 2.818, 19.93], [4.49, 3.276, 18.176], [7.758, 5.431, 14.589], [5.15, 5.196, 13.827], [0.658, -0.19, 21.218], [7.214, 5.475, 16.945], [4.4, 1.5, 14.184], [8.694, 7.62, 16.945], [7.789, 1.41, 16.748], [1.972, 8.993, 14.762], [0.883, 2.55, 15.074], [7.107, 3.112, 17.728], [9.846, 5.609, 14.009], [4.397, 1.527, 16.593], [2.844, 5.082, 18.593], [5.637, 9.632, 19.038], [9.572, 6.45, 20.459], [10.333, 9.543, 16.142], [7.796, 9.012, 14.961], [4.928, 9.421, 14.752]]}, "notes_on_the_results": {"known_limit": "Where our DFT code holds a lanthanide's 4f shell in the core, it uses pslibrary's PAW files with an added f projector. That projector was set by agreement with VASP, so a repeat in VASP isn't wholly independent. "}, "run_times": ["melt and quench of 2 cells with the learned potential PET-MAD, 64 runs (164 atoms): 2,383 to 6,488 s each on 4 vCPUs (AMD EPYC, Intel Xeon).", "r²SCAN relaxation in our DFT code, 128 runs (164 atoms): 178 to 1,226 s each on 16 vCPUs (AMD EPYC, Intel Xeon).", "HSE06 single point in our DFT code, 4 runs (164 atoms): 500 to 1,017 s each on 16 vCPUs (AMD EPYC, Intel Xeon)."]}